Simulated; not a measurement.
{"formula": "Sr2RhIr3Sb4", "space_group": "P-4m2", "property": "magnetic ground state among collinear orders", "method": {"name": "r²SCAN", "program": "dft", "known_error": "On metals with no moment on V to Ni or in an f shell in our tests, it told rightly whether a magnet has a net moment or is an antiferromagnet in 4 of 7, gave moments to 7 of 18 that have no magnetic order, and made weak magnets' moments several times too large. Its competing phases and elements may have used any of our builds. Put on one zero, their energies agreed within 0.13 meV per atom in nine of ten, but about one magnetic run in fifty ended in another state."}, "notes": ["The moments are spins alone, and a site's is that within a sphere whose radius is about 0.4 of its atom's shortest bond.", "A label such as Ir1 counts that element's sites, in the structure's order.", "The values with spin–orbit coupling rest on a further run, with no atom moved and the spins started along c. All the others leave it out.", "The polarisation is averaged over about 0.1 eV.", "The magnetic orders were compared without spin–orbit coupling, which is strong on Rh, and can change which is lowest."], "caution": "Some of these results are doubtful; see the notes after them.", "values": {"magnetic_order": "ferromagnetic", "kind_of_order_is_decided_in_this_method": false, "net_moment_μB_per_formula_unit": 0.61, "magnetisation_T": 0.032, "site_moments_μB": {"Rh": 0.34, "Ir1": 0.25}, "spin_polarisation_at_fermi_level_percent": 12, "with_spin_orbit": {"sizes_of_spin_moments_μB": {"Rh": 0.29, "Ir": {"from": 0.01, "to": 0.19}}, "net_spin_moment_μB_per_formula_unit": 0.49}, "without_it_on_the_same_k_points": {"sizes_of_spin_moments_μB": {"Rh": 0.34, "Ir": {"from": 0.01, "to": 0.24}}, "net_spin_moment_μB_per_formula_unit": 0.58}, "list_of_orders": [{"order": "spins opposed in none of the Rh–Rh pairs at 4.60 Å and all at 10.49 Å", "energy_meV_per_magnetic_atom": -0.5}, {"order": "parallel spins", "energy_meV_per_magnetic_atom": 0}, {"order": "spins opposed in all of the Rh–Rh pairs at 4.60 Å and all at 10.49 Å (0.2 μB on Rh and no moment on Ir)", "energy_meV_per_magnetic_atom": 4.0}, {"order": "spins opposed in all of the Rh–Rh pairs at 4.60 Å and none at 10.49 Å (0.2 μB on Rh and no moment on Ir)", "energy_meV_per_magnetic_atom": 4.2}]}, "structure": {"cell": {"a": 4.585, "c": 10.54}, "sites": [["Sr", "2g", 0, 0.5, 0.2495], ["Rh", "1a", 0, 0, 0], ["Ir", "1b", 0.5, 0.5, 0], ["Ir", "2g", 0, 0.5, 0.6221], ["Sb", "1c", 0.5, 0.5, 0.5], ["Sb", "1d", 0, 0, 0.5], ["Sb", "2g", 0, 0.5, 0.871]], "relaxed_in": "r²SCAN", "starting_structure": "a calculated one from the Alexandria database"}, "ground_state": {"method": "r²SCAN", "program": "dft", "energy_above_hull_meV_per_atom": 2}, "notes_on_the_results": {"notes": ["By their coarse meshes of k-points, the list's energies can be several meV off.", "The magnetic order is undecided, since the lowest states are too close to rank with confidence. One of them has opposed spins and no net moment, and the values are for another. DFT often gives a metal weak moments that the real one lacks, so this one's may not be real.", "This is the lowest state found from 11 collinear starts. The list's distances and energies, per magnetic atom, are from rougher runs with fewer k-points, on the structure relaxed from parallel spins. With the two compared states relaxed and with the full k-points, the best other state lies 0.2 meV per magnetic atom higher. The list leaves out the state without moments, which lies at +6.0. The atoms that count as magnetic here are all of the Rh and 1/3 of the Ir."]}}